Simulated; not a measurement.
{"formula": "Mo3Sb7", "space_group": "Im-3m", "property": "relaxed structure and ground state", "method": {"name": "AM05", "program": "VASP 6.6.1", "in_general": "The crystal is relaxed with density functional theory in VASP, a plane-wave PAW code, using AM05, a GGA functional, with spin. DFT starts from a learned potential's guess (PET-MAD or PET-OMat) where that lies near the starting structure, and from the starting structure too where the guess goes far. A few collinear magnetic orders are tried wherever a moment survives, and the relaxation keeps the starting symmetry unless such an order lowers it. All this is at 0 K, for perfectly ordered crystals, without zero-point energy, spin–orbit coupling, a Hubbard U or long-range dispersion forces. VASP gives the energies, forces and stresses, and our own optimiser moves the atoms and the cell, with the stress corrected for the finite cutoff."}, "structure": {"cell": {"a": 9.523}, "sites": [["Mo", "12e", 0.3426, 0, 0], ["Sb", "12d", 0.25, 0, 0.5], ["Sb", "16f", 0.1612, 0.1612, 0.1612]], "relaxed_in": "AM05", "starting_structure": "a calculated one from the Alexandria database", "before_relaxation": {"space_group": "Im-3m", "cell": {"a": 9.648}, "sites": [["Mo", "12e", 0.3409, 0, 0], ["Sb", "12d", 0.25, 0, 0.5], ["Sb", "16f", 0.1603, 0.1603, 0.1603]]}}, "values": {"volume_Å3_per_atom": 21.59, "density_g_per_cm3": 8.77, "formation_energy_eV_per_atom": -0.061, "band_gap_eV": 0.0, "magnetic_order": "none"}, "notes_on_the_results": {"notes": ["Relaxed Mo₃Sb₇: space group Im-3m, 20 atoms in the primitive cell, 21.59 Å³ per atom, 8.77 g/cm³", "Neighbours: Mo has 8 Sb (4 at 2.77 and 4 at 2.81 Å) and 1 Mo at 3.00 Å. Sb1 has 4 Mo at 2.81 Å and 4 Sb at 3.37 Å. Sb2 has 3 Mo at 2.77 Å and 4 Sb (1 at 2.93 and 3 at 3.07 Å).", "Formation energy: −0.061 eV per atom, from bcc Mo (space group Im-3m) and rhombohedral Sb (space group R-3m).", "Magnetism: no moments. No lower state came from starting with parallel or opposed spins.", "Band gap (AM05): none, so it is a metal. The density of states at the Fermi level, averaged over about 0.1 eV, is 0.91 per eV per atom."]}, "run_times": {"this_calculation": ["The learned potential PET-MAD, first guess at the structure, which DFT may not use (20 atoms): 14 s on 4 vCPUs (AMD EPYC).", "VASP, AM05 single point, 9 runs: from 58 s (20 atoms, 4×4×4 k-mesh, light settings) to 20 min (20 atoms, 5×5×5 k-mesh) on 32 vCPUs, summing to 92 min.", "The learned potential PET-OMat, finite-difference Hessian to precondition DFT's relaxation (20 atoms): 9 s on 4 vCPUs (AMD EPYC).", "VASP, AM05 relaxation (20 atoms, 4×4×4 k-mesh, 4 steps): 4.0 min on 32 vCPUs (Intel Xeon).", "VASP, AM05 single point with band energies (20 atoms, 5×5×5 k-mesh, bands at 32 k-points): 9.1 min on 32 vCPUs (AMD EPYC).", "Together these used 56 vCPU-hours."]}}